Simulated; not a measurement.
{"formula": "Cs2ScV3F12", "space_group": "R-3m", "property": "relaxed structure and formation energy", "method": {"name": "r²SCAN+U (U = 1 eV on V)", "program": "dft", "known_error": "On oxides and halides with a U in our tests, it missed measured formation enthalpies by 0.03 eV per atom and volumes by 1% on average. Its competing phases and elements may have used any of our builds. Put on one zero, their energies agreed within 0.13 meV per atom in nine of ten, but about one magnetic run in fifty ended in another state."}, "notes": ["A learned potential took the relaxation's first steps, and DFT finished it. No distortion of lower symmetry was looked for, except any that an order of spins or orbitals brings, so the crystal may be unstable against one.", "The hull is built from a list of measured and predicted phases of these elements, in the same method. Most of those were relaxed by a learned potential and then loosely by DFT, which in a few left the potential's cell as it was.", "The energies of the metals with a U, and of O₂, F₂ and Cl₂, each have a shift that is fitted to measured formation enthalpies.", "In our tests on fluorides of Cr and Co, the method favoured the metal's higher valence by about 0.2 eV per metal atom, which bears on the energy above the hull.", "A label such as F1 counts that element's sites, in the structure's order.", "The formation energy is relative to bcc Cs, hcp Sc (ferromagnetic in r²SCAN, unlike the real metal; the moments lower that metal by about 40 meV per Sc atom), V's fitted energy and F₂'s fitted energy.", "Our list of phases has no other structure of this formula, so none was compared.", "r²SCAN+U can choose the wrong magnetic order, or give one to a crystal that really has none."], "caution": "Some of these results are doubtful; see the notes after them.", "structure": {"cell": {"a": 7.45, "c": 18.659}, "sites": [["Cs", "6c", 0, 0, 0.379], ["Sc", "3a", 0, 0, 0], ["V", "9d", 0.5, 0, 0.5], ["F", "18h", 0.1292, 0.8708, 0.94], ["F", "18h", 0.1288, 0.8712, 0.191]], "relaxed_in": "r²SCAN+U (U = 1 eV on V)", "before_relaxation": {"source": "a calculated one from the Alexandria database", "space_group": "R-3m", "cell": {"a": 7.595, "c": 18.953}, "sites": [["Cs", "6c", 0, 0, 0.3785], ["Sc", "3a", 0, 0, 0], ["V", "9d", 0.5, 0, 0.5], ["F", "18h", 0.1279, 0.8721, 0.9402], ["F", "18h", 0.1289, 0.8711, 0.1913]]}}, "values": {"formation_energy_eV_per_atom": -3.412, "energy_above_hull_meV_per_atom": 0, "band_gap_eV": 0.0, "states_at_fermi_level_per_eV_per_atom": 0.11, "unenhanced_sommerfeld_coefficient_mJ_per_K2_per_mol_of_atoms": 0.25, "density_g_per_cm3": 3.84, "volume_Å3_per_atom": 16.61, "magnetic_order": "ferromagnetic", "kind_of_order_is_decided_in_this_method": false, "net_moment_μB_per_formula_unit": 8.0, "dimensions_of_bonding": 3, "is_polar": false, "nearest_neighbours_Å": {"V–F": 2.0, "Sc–F": 2.01, "Cs–F": 3.2}, "neighbours": {"Cs": "18 F (6 at 3.20 to 3.29 and 12 at 3.77 to 3.88 Å)", "Sc": "6 F at 2.01 Å [ScF₆ octahedron]", "V": "6 F (4 at 2.00 and 2 at 2.05 Å) [VF₆ octahedron, angles 86 to 94°]", "F1": "1 Sc at 2.01 Å, 1 V at 2.05 Å (Sc–F–V 138°) and 3 Cs (1 at 3.29 and 2 at 3.77 Å)", "F2": "2 V at 2.00 Å (137° apart) and 1 Cs at 3.20 Å"}, "shortest_distances_of_other_pairs_Å": {"V–V": 3.72, "Sc–V": 3.78}, "lowest_mixture_of_other_formulas": [{"formula": "CsV2F6", "space_group": "Fd-3m", "share_of_atoms": 0.5, "formation_energy_eV_per_atom": -3.189, "structure_is_from": "our own calculations"}, {"formula": "CsScVF6", "space_group": "Imma", "share_of_atoms": 0.5, "formation_energy_eV_per_atom": -3.617, "structure_is_from": "Alexandria"}], "energy_above_that_mixture_meV_per_atom": -9}, "notes_on_the_results": {"notes": ["The states at the Fermi level are averaged over about 0.1 eV. Its bands overlap so little that this average may be what gives it most of them, so they and the Sommerfeld coefficient are only rough.", "Through its 6 F, Sc shares corners with 6 V. Through its 6 F, V shares corners with 2 Sc and 4 V (V–F–V 137°). That count leaves out Cs.", "The relaxed crystal is itself among the listed phases, one from Alexandria.", "The magnetic order is undecided, since the lowest states are too close to rank with confidence.", "Occupations of the d shells' natural orbitals, out of 1 for each spin, with U = 1 eV on V: V, majority 0.99 × 2, 0.71, 0.15, 0.13 and minority 0.12, 0.11, 0.05, 0.04 × 2.", "The electrons with a U may settle in several states, and this is the lowest that a search found in this cell.", "Any gap is under 0.05 eV, as the valence and conduction bands touch or nearly do. They are at most 0.01 eV apart.", "The crystal comes out as a metal with its U, which suits insulators: a U favours moments, and an order of charges or orbitals that would open a gap can be missed."]}, "run_times": {"relaxation_and_ground_state": ["The learned potential PET-OMat, first guess at the structure, which DFT may not use (18 atoms): 15 s on 4 vCPUs (AMD EPYC).", "r²SCAN+U single point, 6 runs (18 atoms): from 13 s (16 k-points, spin-polarised, light settings) to 29 s (98 k-points, spin-polarised, light settings) on 4 vCPUs (Intel Xeon), summing to 1.9 min.", "r²SCAN+U single point, 13 runs (spin-polarised): from 6 s (18 atoms, 128 k-points, light settings) to 1.8 min (36 atoms, 64 k-points, light settings) on 16 vCPUs, summing to 10 min.", "r²SCAN+U search for the lowest filling of the orbitals, 2 runs (18 atoms, 2×2×2 k-mesh, spin-polarised, light settings): 15 to 45 s each on 4 vCPUs (Intel Xeon).", "r²SCAN+U relaxation (18 atoms, 5×5×5 k-mesh, spin-polarised, 6 steps): 22 s on 16 vCPUs (Intel Xeon).", "r²SCAN+U single point with band energies, 3 runs (18 atoms, 400 k-points, spin-polarised): from 21 s (bands at 12 k-points) to 49 s (bands at 103 k-points) on 16 vCPUs (Intel Xeon), summing to 96 s.", "Together these used 3.5 vCPU-hours."]}}